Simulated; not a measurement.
{"series": "on hydroxylated monoclinic HfO₂(-111), with 2.3 terminal OH and 2.3 bridging OH per nm²: a surface O displaces CO from M(CO)₆", "what_changes": "the central atom M", "about": "These values are gathered from the members' own records, and the series may have further members that aren't given here. A pair of members is compared in the methods that have both. The methods disagree on it if two put it in opposite orders, each by more than any stated margin, and it's otherwise too close to tell if one is within that margin. Signs are counted likewise. A percentage is null where the mean size is within the margin. Agreement between methods doesn't show that they're right.", "quantities": [{"quantity": "the barrier from the lowest earlier minimum on the surface to the saddle, in eV", "methods_and_checks": ["Plane-wave PAW DFT on slabs in the DFT code, with no zero-point terms. A learned potential proposed the structures, r²SCAN+rVV10 converged them, and any other method is a single point on those. This sort of step hasn't been checked against measurements. Where 17 of our saddles' energies from the gas were set against experiments, mostly for small molecules on silicon and metals, r²SCAN+rVV10 was off by 0.38 eV on average (70% of their mean size), and too low in 16. On the same structures the error was 0.30 eV (55%) in rev-vdW-DF2, 0.28 eV (51%) in RPBE. RPBE has no dispersion term, so can put a state that dispersion binds, as it does a large adsorbed molecule, far too high. The methods' agreement is therefore also counted without it."], "members": [{"member": "Cr", "note": "Its own record lists a doubt. It counts from the gas bound at another site. ", "r²SCAN+rVV10": 1.58, "HSE06-D3(BJ)": 1.58, "rev-vdW-DF2": 1.56, "RPBE": 1.56, "ωB97M-V": 1.46}, {"member": "Mo", "note": "Its own record lists a doubt. It counts from the gas bound at another site. ", "r²SCAN+rVV10": 1.16, "HSE06-D3(BJ)": 1.18, "rev-vdW-DF2": 1.17, "RPBE": 1.41, "ωB97M-V": 1.24}, {"member": "W", "note": "Its own record lists a doubt. It counts from the gas bound at another site. ", "r²SCAN+rVV10": 1.35, "HSE06-D3(BJ)": 1.39, "rev-vdW-DF2": 1.34, "RPBE": 1.67, "ωB97M-V": 1.49}], "agreement": {"margin": 0.03, "all methods but RPBE": {"on_each_member's_sign": {"agree": 3, "disagree": 0}, "on_each_pair's_order": {"agree": 2, "disagree": 0, "too_close_to_tell": 1}}, "all methods": {"on_each_member's_sign": {"agree": 3, "disagree": 0}, "on_each_pair's_order": {"agree": 2, "disagree": 1}}, "HSE06-D3(BJ) against r²SCAN+rVV10": {"on_each_member's_sign": {"agree": 3, "disagree": 0}, "on_each_pair's_order": {"agree": 3, "disagree": 0}, "mean_difference": 0.02, "mean_absolute_difference_as_percent_of_the_mean_size": 1.5, "mean_absolute_difference_in_changes_between_members_as_percent_of_their_mean_size": 9.5}, "rev-vdW-DF2 against r²SCAN+rVV10": {"on_each_member's_sign": {"agree": 3, "disagree": 0}, "on_each_pair's_order": {"agree": 3, "disagree": 0}, "mean_difference": -0.00667, "mean_absolute_difference_as_percent_of_the_mean_size": 1.0, "mean_absolute_difference_in_changes_between_members_as_percent_of_their_mean_size": 7.1}, "ωB97M-V against r²SCAN+rVV10": {"on_each_member's_sign": {"agree": 3, "disagree": 0}, "on_each_pair's_order": {"agree": 2, "disagree": 0, "too_close_to_tell": 1}, "mean_difference": 0.0333, "mean_absolute_difference_as_percent_of_the_mean_size": 8.3, "mean_absolute_difference_in_changes_between_members_as_percent_of_their_mean_size": 61.9}, "RPBE against r²SCAN+rVV10": {"on_each_member's_sign": {"agree": 3, "disagree": 0}, "on_each_pair's_order": {"agree": 2, "disagree": 1}, "mean_difference": 0.183, "mean_absolute_difference_as_percent_of_the_mean_size": 14.4, "mean_absolute_difference_in_changes_between_members_as_percent_of_their_mean_size": 81.0}}}, {"quantity": "the largest rise on the whole way from the reactants to the products, any desorption included, in eV", "methods_and_checks": ["Plane-wave PAW DFT on slabs in the DFT code, with no zero-point terms. A learned potential proposed the structures, r²SCAN+rVV10 converged them, and any other method is a single point on those. This sort of step hasn't been checked against measurements. Where 17 of our saddles' energies from the gas were set against experiments, mostly for small molecules on silicon and metals, r²SCAN+rVV10 was off by 0.38 eV on average (70% of their mean size), and too low in 16. On the same structures the error was 0.30 eV (55%) in rev-vdW-DF2, 0.28 eV (51%) in RPBE. RPBE has no dispersion term, so can put a state that dispersion binds, as it does a large adsorbed molecule, far too high. The methods' agreement is therefore also counted without it."], "members": [{"member": "Cr", "note": "Its own record lists a doubt. It counts from the gas bound at another site. ", "r²SCAN+rVV10": 1.58, "HSE06-D3(BJ)": 1.58, "rev-vdW-DF2": 1.56, "RPBE": 2.06, "ωB97M-V": 1.46}, {"member": "Mo", "note": "Its own record lists a doubt. It counts from the gas bound at another site. ", "r²SCAN+rVV10": 1.16, "HSE06-D3(BJ)": 1.18, "rev-vdW-DF2": 1.17, "RPBE": 1.9, "ωB97M-V": 1.24}, {"member": "W", "note": "Its own record lists a doubt. It counts from the gas bound at another site. ", "r²SCAN+rVV10": 1.35, "HSE06-D3(BJ)": 1.39, "rev-vdW-DF2": 1.34, "RPBE": 2.15, "ωB97M-V": 1.49}], "agreement": {"margin": 0.03, "all methods but RPBE": {"on_each_member's_sign": {"agree": 3, "disagree": 0}, "on_each_pair's_order": {"agree": 2, "disagree": 0, "too_close_to_tell": 1}}, "all methods": {"on_each_member's_sign": {"agree": 3, "disagree": 0}, "on_each_pair's_order": {"agree": 2, "disagree": 1}}, "HSE06-D3(BJ) against r²SCAN+rVV10": {"on_each_member's_sign": {"agree": 3, "disagree": 0}, "on_each_pair's_order": {"agree": 3, "disagree": 0}, "mean_difference": 0.02, "mean_absolute_difference_as_percent_of_the_mean_size": 1.5, "mean_absolute_difference_in_changes_between_members_as_percent_of_their_mean_size": 9.5}, "rev-vdW-DF2 against r²SCAN+rVV10": {"on_each_member's_sign": {"agree": 3, "disagree": 0}, "on_each_pair's_order": {"agree": 3, "disagree": 0}, "mean_difference": -0.00667, "mean_absolute_difference_as_percent_of_the_mean_size": 1.0, "mean_absolute_difference_in_changes_between_members_as_percent_of_their_mean_size": 7.1}, "ωB97M-V against r²SCAN+rVV10": {"on_each_member's_sign": {"agree": 3, "disagree": 0}, "on_each_pair's_order": {"agree": 2, "disagree": 0, "too_close_to_tell": 1}, "mean_difference": 0.0333, "mean_absolute_difference_as_percent_of_the_mean_size": 8.3, "mean_absolute_difference_in_changes_between_members_as_percent_of_their_mean_size": 61.9}, "RPBE against r²SCAN+rVV10": {"on_each_member's_sign": {"agree": 3, "disagree": 0}, "on_each_pair's_order": {"agree": 2, "disagree": 1}, "mean_difference": 0.673, "mean_absolute_difference_as_percent_of_the_mean_size": 49.4, "mean_absolute_difference_in_changes_between_members_as_percent_of_their_mean_size": 76.2}}}, {"quantity": "the saddle's energy from the gas, in eV", "methods_and_checks": ["Plane-wave PAW DFT on slabs in the DFT code, with no zero-point terms. A learned potential proposed the structures, r²SCAN+rVV10 converged them, and any other method is a single point on those. This sort of step hasn't been checked against measurements. Where 17 of our saddles' energies from the gas were set against experiments, mostly for small molecules on silicon and metals, r²SCAN+rVV10 was off by 0.38 eV on average (70% of their mean size), and too low in 16. On the same structures the error was 0.30 eV (55%) in rev-vdW-DF2, 0.28 eV (51%) in RPBE. RPBE has no dispersion term, so can put a state that dispersion binds, as it does a large adsorbed molecule, far too high. The methods' agreement is therefore also counted without it."], "members": [{"member": "Cr", "note": "Its own record lists a doubt. ", "r²SCAN+rVV10": 0.67, "HSE06-D3(BJ)": 0.64, "rev-vdW-DF2": 0.94, "RPBE": 2.06, "ωB97M-V": 0.53}, {"member": "Mo", "note": "Its own record lists a doubt. ", "r²SCAN+rVV10": 0.23, "HSE06-D3(BJ)": 0.2, "rev-vdW-DF2": 0.53, "RPBE": 1.9, "ωB97M-V": 0.28}, {"member": "W", "note": "Its own record lists a doubt. ", "r²SCAN+rVV10": 0.4, "HSE06-D3(BJ)": 0.39, "rev-vdW-DF2": 0.69, "RPBE": 2.15, "ωB97M-V": 0.52}], "agreement": {"margin": 0.03, "all methods but RPBE": {"on_each_member's_sign": {"agree": 3, "disagree": 0}, "on_each_pair's_order": {"agree": 2, "disagree": 0, "too_close_to_tell": 1}}, "all methods": {"on_each_member's_sign": {"agree": 3, "disagree": 0}, "on_each_pair's_order": {"agree": 2, "disagree": 1}}, "HSE06-D3(BJ) against r²SCAN+rVV10": {"on_each_member's_sign": {"agree": 3, "disagree": 0}, "on_each_pair's_order": {"agree": 3, "disagree": 0}, "mean_difference": -0.0233, "mean_absolute_difference_as_percent_of_the_mean_size": 5.4, "mean_absolute_difference_in_changes_between_members_as_percent_of_their_mean_size": 4.5}, "rev-vdW-DF2 against r²SCAN+rVV10": {"on_each_member's_sign": {"agree": 3, "disagree": 0}, "on_each_pair's_order": {"agree": 3, "disagree": 0}, "mean_difference": 0.287, "mean_absolute_difference_as_percent_of_the_mean_size": 66.2, "mean_absolute_difference_in_changes_between_members_as_percent_of_their_mean_size": 6.8}, "ωB97M-V against r²SCAN+rVV10": {"on_each_member's_sign": {"agree": 3, "disagree": 0}, "on_each_pair's_order": {"agree": 2, "disagree": 0, "too_close_to_tell": 1}, "mean_difference": 0.01, "mean_absolute_difference_as_percent_of_the_mean_size": 23.8, "mean_absolute_difference_in_changes_between_members_as_percent_of_their_mean_size": 59.1}, "RPBE against r²SCAN+rVV10": {"on_each_member's_sign": {"agree": 3, "disagree": 0}, "on_each_pair's_order": {"agree": 2, "disagree": 1}, "mean_difference": 1.6, "mean_absolute_difference_as_percent_of_the_mean_size": 370.0, "mean_absolute_difference_in_changes_between_members_as_percent_of_their_mean_size": 81.8}}}, {"quantity": "the adsorption energy, in eV", "methods_and_checks": ["Plane-wave PAW DFT on slabs in the DFT code, with no zero-point terms. A learned potential proposed the structures, r²SCAN+rVV10 converged them, and any other method is a single point on those. This sort of step hasn't been checked against measurements. Where 17 of our saddles' energies from the gas were set against experiments, mostly for small molecules on silicon and metals, r²SCAN+rVV10 was off by 0.38 eV on average (70% of their mean size), and too low in 16. On the same structures the error was 0.30 eV (55%) in rev-vdW-DF2, 0.28 eV (51%) in RPBE. RPBE has no dispersion term, so can put a state that dispersion binds, as it does a large adsorbed molecule, far too high. The methods' agreement is therefore also counted without it."], "members": [{"member": "Cr", "note": "Its own record lists a doubt. ", "r²SCAN+rVV10": -0.91, "HSE06-D3(BJ)": -0.94, "rev-vdW-DF2": -0.62, "RPBE": 0.5, "ωB97M-V": -0.94}, {"member": "Mo", "note": "Its own record lists a doubt. ", "r²SCAN+rVV10": -0.94, "HSE06-D3(BJ)": -0.98, "rev-vdW-DF2": -0.64, "RPBE": 0.49, "ωB97M-V": -0.95}, {"member": "W", "note": "Its own record lists a doubt. ", "r²SCAN+rVV10": -0.95, "HSE06-D3(BJ)": -1.01, "rev-vdW-DF2": -0.65, "RPBE": 0.48, "ωB97M-V": -0.97}], "agreement": {"margin": 0.03, "all methods but RPBE": {"on_each_member's_sign": {"agree": 3, "disagree": 0}, "on_each_pair's_order": {"agree": 0, "disagree": 0, "too_close_to_tell": 3}}, "all methods": {"on_each_member's_sign": {"agree": 0, "disagree": 3}, "on_each_pair's_order": {"agree": 0, "disagree": 0, "too_close_to_tell": 3}}, "HSE06-D3(BJ) against r²SCAN+rVV10": {"on_each_member's_sign": {"agree": 3, "disagree": 0}, "on_each_pair's_order": {"agree": 1, "disagree": 0, "too_close_to_tell": 2}, "mean_difference": -0.0433, "mean_absolute_difference_as_percent_of_the_mean_size": 4.6, "mean_absolute_difference_in_changes_between_members_as_percent_of_their_mean_size": null}, "rev-vdW-DF2 against r²SCAN+rVV10": {"on_each_member's_sign": {"agree": 3, "disagree": 0}, "on_each_pair's_order": {"agree": 0, "disagree": 0, "too_close_to_tell": 3}, "mean_difference": 0.297, "mean_absolute_difference_as_percent_of_the_mean_size": 31.8, "mean_absolute_difference_in_changes_between_members_as_percent_of_their_mean_size": null}, "ωB97M-V against r²SCAN+rVV10": {"on_each_member's_sign": {"agree": 3, "disagree": 0}, "on_each_pair's_order": {"agree": 0, "disagree": 0, "too_close_to_tell": 3}, "mean_difference": -0.02, "mean_absolute_difference_as_percent_of_the_mean_size": 2.1, "mean_absolute_difference_in_changes_between_members_as_percent_of_their_mean_size": null}, "RPBE against r²SCAN+rVV10": {"on_each_member's_sign": {"agree": 0, "disagree": 3}, "on_each_pair's_order": {"agree": 0, "disagree": 0, "too_close_to_tell": 3}, "mean_difference": 1.42, "mean_absolute_difference_as_percent_of_the_mean_size": 152.5, "mean_absolute_difference_in_changes_between_members_as_percent_of_their_mean_size": null}}}, {"quantity": "the reaction energy, in eV", "methods_and_checks": ["Plane-wave PAW DFT on slabs in the DFT code, with no zero-point terms. A learned potential proposed the structures, r²SCAN+rVV10 converged them, and any other method is a single point on those. This sort of step hasn't been checked against measurements. Where 17 of our saddles' energies from the gas were set against experiments, mostly for small molecules on silicon and metals, r²SCAN+rVV10 was off by 0.38 eV on average (70% of their mean size), and too low in 16. On the same structures the error was 0.30 eV (55%) in rev-vdW-DF2, 0.28 eV (51%) in RPBE. RPBE has no dispersion term, so can put a state that dispersion binds, as it does a large adsorbed molecule, far too high. The methods' agreement is therefore also counted without it."], "members": [{"member": "Cr", "note": "Its own record lists a doubt. ", "r²SCAN+rVV10": 0.12, "HSE06-D3(BJ)": 0.09, "rev-vdW-DF2": 0.42, "RPBE": 1.44, "ωB97M-V": -0.04}, {"member": "Mo", "note": "Its own record lists a doubt. ", "r²SCAN+rVV10": -0.13, "HSE06-D3(BJ)": -0.19, "rev-vdW-DF2": 0.22, "RPBE": 1.57, "ωB97M-V": -0.25}, {"member": "W", "note": "Its own record lists a doubt. ", "r²SCAN+rVV10": -0.04, "HSE06-D3(BJ)": -0.11, "rev-vdW-DF2": 0.3, "RPBE": 1.71, "ωB97M-V": -0.17}], "agreement": {"margin": 0.03, "all methods but RPBE": {"on_each_member's_sign": {"agree": 0, "disagree": 3}, "on_each_pair's_order": {"agree": 3, "disagree": 0}}, "all methods": {"on_each_member's_sign": {"agree": 0, "disagree": 3}, "on_each_pair's_order": {"agree": 1, "disagree": 2}}, "HSE06-D3(BJ) against r²SCAN+rVV10": {"on_each_member's_sign": {"agree": 3, "disagree": 0}, "on_each_pair's_order": {"agree": 3, "disagree": 0}, "mean_difference": -0.0533, "mean_absolute_difference_as_percent_of_the_mean_size": 55.2, "mean_absolute_difference_in_changes_between_members_as_percent_of_their_mean_size": 16.0}, "rev-vdW-DF2 against r²SCAN+rVV10": {"on_each_member's_sign": {"agree": 1, "disagree": 2}, "on_each_pair's_order": {"agree": 3, "disagree": 0}, "mean_difference": 0.33, "mean_absolute_difference_as_percent_of_the_mean_size": 341.4, "mean_absolute_difference_in_changes_between_members_as_percent_of_their_mean_size": 20.0}, "ωB97M-V against r²SCAN+rVV10": {"on_each_member's_sign": {"agree": 2, "disagree": 1}, "on_each_pair's_order": {"agree": 3, "disagree": 0}, "mean_difference": -0.137, "mean_absolute_difference_as_percent_of_the_mean_size": 141.4, "mean_absolute_difference_in_changes_between_members_as_percent_of_their_mean_size": 16.0}, "RPBE against r²SCAN+rVV10": {"on_each_member's_sign": {"agree": 1, "disagree": 2}, "on_each_pair's_order": {"agree": 1, "disagree": 2}, "mean_difference": 1.59, "mean_absolute_difference_as_percent_of_the_mean_size": 1644.8, "mean_absolute_difference_in_changes_between_members_as_percent_of_their_mean_size": 172.0}}}]}